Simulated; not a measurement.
{"formula": "Ca2Zn2Al3", "space_group": "C2/m", "property": "optical response and colour of a metal", "method": {"name": "r²SCAN", "program": "dft", "known_error": "In our tests on 21 metals, its reflectance near 633 nm missed the measured one by 4 percentage points in the median, but by 19 to 28 in copper, TiN and AuAl₂, and in an earlier test by 38 in VN."}, "notes": ["The spectrum is that of independent particles, without local fields or spin–orbit coupling. The free electrons' damping isn't calculated, but taken as 0.1 eV. The transitions between bands are smeared by 0.1 eV, and their lifetimes, which would smooth peaks and dips, are left out.", "A reflectance is a flat surface's at normal incidence, and the colour is that of its mirror reflection in daylight. They and ε are means over polarisations. The film is free-standing and has that mean ε, and the sunlight is AM1.5G. The sphere is far smaller than the wavelength, and a value for a range is a mean over photon energy.", "The lowest plasmon is taken as the first energy at which ε₁ rises through zero with an ε₂ under 2, or under 5 if that zero is sharp. The strongest peak of energy loss can lie far higher. Over 8 eV ε₁ often grazes zero, so the plasmon can be many eV wide, and another zero could have counted. Its energy hasn't been tested against measurement."], "values": {"unscreened_plasma_energy_of_free_electrons_eV": 4.71, "least_unscreened_plasma_energy_over_polarisations_eV": 4.1, "polarisation_of_plasmon_and_onset": "in the direction in which the crystal conducts best", "lowest_plasmon_eV": 12.71, "interband_onset_eV": null, "reflectance_percent": {"450 nm": 61, "550 nm": 62, "633 nm": 62, "650 nm": 62}, "permittivity_at_633_nm": {"ε1": -6.6, "ε2": 24}, "interband_ε2": {"0.5 eV": 74, "0.75 eV": 41, "1 eV": 27, "1.25 eV": 25, "1.5 eV": 24, "2 eV": 23, "3 eV": 13, "5 eV": 4.5}, "plasmonic_quality_−ε1/ε2_at_633_nm": 0.28, "colour_CIELAB": {"L*": 83, "a*": 0, "b*": 1, "C*": 1}, "sunlight_absorbed_by_an_opaque_piece_percent": 35, "daylight_through_a_10_nm_film_percent": 21, "width_of_hyperbolic_range_eV": 0.0, "absorption_of_a_small_sphere_in_water_um2_per_um3": {"400 to 700 nm": 14, "700 to 1350 nm": 5.1}, "mean_interband_ε2_from_800_to_2500_nm": 34}, "structure": {"cell": {"a": 10.808, "b": 4.304, "c": 6.932, "beta": 116.57}, "sites": [["Ca", "4i", 0.3476, 0, 0.221], ["Zn", "4i", 0.3578, 0, 0.7545], ["Al", "2a", 0, 0, 0], ["Al", "4i", 0.1004, 0, 0.4281]], "relaxed_in": "r²SCAN", "starting_structure": "a calculated one from the Alexandria database"}, "ground_state": {"method": "r²SCAN", "program": "dft", "energy_above_hull_meV_per_atom": 71, "magnetic_order": "none"}, "notes_on_the_results": {"notes": ["The free electrons' plasma energy is 4.71 eV (5.3 at 55° from a, 4.7 along b and 4.1 at 28° from c). The plasmon is given for light polarised in the direction in which the crystal conducts best. With the transitions between bands, the lowest plasmon lies at 12.71 eV, where that polarisation's ε₁ rises through zero and ε₂, with the free electrons' part, is 0.27.", "For light polarised in the direction in which the crystal conducts best, the ε₂ of the transitions between bands is already over 1 at 0.3 eV, the lowest energy that is looked at, so no onset is given. A clear window, in which it stays under 1 just above the plasmon, is looked for only where the plasmon lies under 5 eV.", "At 633 nm, by axis, ε is −17 + 22i at 52° from c, −3.8 + 24i along b and 1.0 + 24i at 25° from a. Depending on the polarisation, the reflectance runs from 58 to 70%, a contrast of 12 points.", "The absorption of a small sphere of it in water has no strong, clear peak between 0.5 and 5 eV, but rises to 114 μm² per μm³ by 5 eV. The sphere's plasmon needs ε₁ near −3.5 and a small ε₂.", "From 1.14 eV to 1.99 eV, ε₁ is negative for one polarisation and positive for another, and that is the widest of several such stretches. But to count as hyperbolic it has to be larger in size than ε₂ in both, and no such range is 0.05 eV wide. Within that stretch it comes nearest at 1.56 eV, where ε is −17 + 27i at 56° from a and 8.7 + 21i at 29° from c."]}, "run_times": {"this_property": ["r²SCAN single point with independent-particle optics (7 atoms, 480 k-points, 240-point k-mesh for the optics, 80 bands, k·p interpolation between the k-points): 97 s on 4 vCPUs (Intel Xeon)."]}}